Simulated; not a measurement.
{"formula": "AgCdBr4", "space_group": "P2/m", "property": "Bader charges", "method": {"name": "r²SCAN+rVV10, with Bader's analysis of the density", "program": "our DFT code", "known_error": "In our tests on over 100 crystals, our DFT code's and VASP's mean charges of an element differed by 0.01 e in the median, and by about 0.3 e at most, in perchlorates, where our DFT code's match a calculation with all the electrons."}, "notes": ["Sites are numbered by element in the order of the structure's list, and are given only where an element's atoms differ by 0.05 e or more.", "A Bader charge is not an oxidation state: in a salt it's usually smaller, and in an alloy it also counts how the atoms share the space.", "Our own script averages the atoms' charges, and gives any maximum of the density on a bond between two like atoms of a non-metal or metalloid to those atoms.", "The remaining notes are on the crystal's structure and ground state.", "r²SCAN+rVV10 can choose the wrong magnetic order, or give one to a crystal that really has none."], "caution": "The crystal's structure or ground state is in some doubt; see the notes after the results.", "values": {"mean_charges_e": {"Ag": 0.66, "Cd": 1.07, "Br": -0.43}, "charges_of_unlike_sites_e": {"Br1": -0.53, "Br2": -0.34}, "mean_basin_volumes_Å3": {"Ag": 18.0, "Cd": 17.0, "Br": 33.2}}, "structure": {"cell": {"a": 6.164, "b": 3.87, "c": 7.083, "beta": 96.18}, "sites": [["Ag", "1a", 0, 0, 0], ["Cd", "1f", 0, 0.5, 0.5], ["Br", "2m", 0.2653, 0, 0.6646], ["Br", "2n", 0.2429, 0.5, 0.1658]], "relaxed_in": "r²SCAN+rVV10", "starting_structure": "a calculated one from the Alexandria database"}, "ground_state": {"method": "r²SCAN+rVV10", "program": "our DFT code", "energy_above_hull_meV_per_atom": 31, "magnetic_order": "antiferromagnetic", "kind_of_order_is_decided_in_this_method": false}, "notes_on_the_results": {"notes": ["The remaining notes are on the crystal's structure and ground state.", "The magnetic order is undecided, since the lowest states are too close to rank with confidence.", "The gap depends on the order: in r²SCAN+rVV10 and on the same k-points, another state, with a net moment of 1.0 μB per formula unit, has a gap that is 0.10 eV narrower.", "In r²SCAN+rVV10, a gap as narrow as this crystal's is often half the real one, or less."]}, "run_times": {"this_property": ["Our DFT code, r²SCAN+rVV10 single point with Bader charges (12 atoms, 120 k-points, spin-polarised): 31 s on 16 vCPUs (Intel Xeon)."]}}